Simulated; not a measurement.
{"formula": "Gd2Mo2O7", "space_group": "I4_1/a", "property": "pair of antisites", "of": {"defect": "Gd and Mo on each other's sites", "charge": 0}, "method": {"name": "r²SCAN+U (U = 2.7 eV on Mo) supercell, relaxed in a fixed cell", "program": "dft", "known_error": "It wasn't checked against measurement; in seven tests a larger cell changed it by up to 0.34 eV, and may change it by more where the two atoms aren't neighbours or leave their sites."}, "notes": ["Two nearby atoms of unlike elements, from among Gd and Mo, were exchanged in a ferromagnetic supercell of 88 atoms that repeats every 10.4 Å, and all atoms were relaxed in the fixed cell.", "Only the neutral defect was calculated, though in a crystal with a gap a charged one may cost less.", "The remaining notes are on the crystal's structure and ground state.", "The gap in r²SCAN+U may be too narrow, but a U on Mo or W can also open a gap in a crystal that is really a metal.", "r²SCAN+U can choose the wrong magnetic order, or give one to a crystal that really has none.", "With a U, an order of the d orbitals can distort a crystal far more than it really does."], "caution": "Some of these results are doubtful; see the notes after them.", "values": {"energy_to_exchange_two_nearby_atoms_eV": 2.48}, "structure": {"origin_choice": 2, "cell": {"a": 7.346, "c": 10.361}, "sites": [["Gd", "8c", 0, 0, 0], ["Mo", "8d", 0, 0, 0.5], ["O", "4a", 0, 0.25, 0.125], ["O", "8e", 0, 0.25, 0.4153], ["O", "16f", 0.2086, 0.0366, 0.6328]], "relaxed_in": "r²SCAN+U (U = 2.7 eV on Mo)", "starting_structure": "a calculated one from the Materials Project"}, "ground_state": {"method": "r²SCAN+U", "program": "dft", "energy_above_hull_meV_per_atom": 0, "magnetic_order": "ferromagnetic"}, "notes_on_the_results": {"notes": ["The pair is Gd–Mo (3.67 Å), whose exchange takes 2.48 eV.", "The mean distance to the atoms that were nearest to each site goes from 2.40 to 2.21 Å with Mo on Gd's site (6 O, which end at 2.13 to 2.30 Å) and from 2.04 to 2.24 Å with Gd on Mo's site (6 O).", "The exchanged atoms' moments: Mo +1.8 μB, against +1.2 on its own site; Gd +6.8 μB, against +6.8 on its own site. Each is counted in a sphere whose size follows the atom's shortest bond, so part of a change can come from that. The crystal's gap in r²SCAN+U is 0.81 eV, and the swap leaves no level deep in it, and no free electrons or holes.", "With a U, electrons can settle in several states. Those beside the swap weren't fully searched, and no start moved an electron between atoms, so a lower state may have been missed.", "A learned potential (PET-OMat) gave DFT its first guess. It also pushed the atoms around this pair to look for other minima, and the lowest that it reached in that way led DFT to the same energy as another starting structure.", "The remaining notes are on the crystal's structure and ground state.", "The crystal's relaxation began in space group Fd-3m with 22 atoms in the primitive cell, and didn't keep that symmetry."]}, "run_times": {"this_property": ["The learned potential PET-OMat, relaxations of a supercell with an antisite pair (88 atoms, 1 defect position): 41 s on 16 vCPUs (Intel Xeon).", "r²SCAN+U relaxation in a fixed cell, with its SCF unconverged, 2 runs (88 atoms, 16 k-points, spin-polarised): 38 to 53 min each on 16 vCPUs (AMD EPYC).", "r²SCAN+U relaxation in a fixed cell, out of memory, 2 runs (88 atoms, 16 k-points, spin-polarised): 12 s each on 32 vCPUs (AMD EPYC).", "r²SCAN+U relaxation in a fixed cell, 4 runs (88 atoms, 16 k-points, spin-polarised): from 38 min (3 steps) to 3.2 h (13 steps) on 16 vCPUs (AMD EPYC), summing to 8.0 h.", "r²SCAN+U single point, 5 runs (spin-polarised): from 45 s (22 atoms, 144 k-points) to 49 min (88 atoms, 16 k-points) on 16 vCPUs (AMD EPYC), summing to 1.9 h.", "r²SCAN+U single point (22 atoms, 4×4×4 k-mesh, spin-polarised): 82 s on 4 vCPUs (Intel Xeon).", "r²SCAN+U single point (88 atoms, 36 k-points, spin-polarised): 26 min on 32 vCPUs (AMD EPYC).", "Together these used 198 vCPU-hours.", "Its runs, timed or not, include those on the perfect crystal."]}}